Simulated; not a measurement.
{"formula": "LaNiO2", "space_group": "P4/mmm", "property": "surface energy and work function", "of": {"face": "(0 0 1)", "termination": "half a plane of NiO2, with La at 1.68 Å beneath it as cut"}, "method": {"name": "r²SCAN on a slab", "program": "dft", "known_error": "In our r²SCAN tests on four faces of Fe and Ni, work functions were 0.25 to 1.0 eV too low, and Fe's mean surface energy matched measurement; other magnets' are untested."}, "notes": ["The slab was started in the crystal's magnetic order, and no other was tried at the face.", "The surface stress is rough: in our test on one face of a metal, it went from 0.8 to 1.9 N/m with the mesh and the thickness.", "The moments are sizes, for each element's outermost atoms, however deep those lie. Each is within a sphere whose radius is about 0.4 of its atom's shortest bond, so a change in that bond at the face changes the value by that alone.", "The cut leaves half of one plane on each side, and a face that ends in a whole plane can have very different values.", "The cut breaks 25.6 La–Ni (3.26 Å), 25.6 La–O (2.59 Å) and 12.8 Ni–O (1.98 Å) bonds per nm², for the two new faces together.", "The slab's atoms weren't shaken in DFT, so any distortion that orders the orbitals at the face may have been missed. In our tests with a U on six faces whose ions have a choice of orbitals, shaking lowered two surface energies, by 12 and 23%.", "The slab is bare and stoichiometric. A learned potential (PET-OMat) chose its cut and starting positions, from which r²SCAN relaxed it. A reconstruction may have been missed, and no other thickness was tried.", "The remaining notes are on the crystal's structure and ground state.", "Without a U, r²SCAN can turn an insulating oxide or halide with moments into a metal.", "r²SCAN can give a metal moments that are too large, or that the real one lacks, and can choose the wrong order."], "caution": "Some of these results are doubtful; see the notes after them.", "values": {"surface_energy_J_per_m2": 1.18, "work_function_eV": null, "tensile_surface_stress_averaged_over_directions_N_per_m": -0.2, "outer_atoms_move_out_from_slab_middle_A": {"Ni": -0.2, "O": -0.41}, "moment_within_spheres_of_topmost_atoms_μB": {"Ni": 0.83}, "their_moment_within_spheres_in_the_crystal_μB": {"Ni": 0.97}}, "structure": {"cell": {"a": 3.955, "c": 3.359}, "sites": [["La", "1a", 0, 0, 0], ["Ni", "1d", 0.5, 0.5, 0.5], ["O", "2e", 0, 0.5, 0.5]], "relaxed_in": "r²SCAN", "starting_structure": "a calculated one from the Materials Project", "slab": {"atoms": 32, "thickness_A": 13.4, "surface_cell": {"a": 5.59, "b": 5.59, "gamma": 90.0}}}, "ground_state": {"method": "r²SCAN", "program": "dft", "energy_above_hull_meV_per_atom": 145, "magnetic_order": "antiferromagnetic"}, "notes_on_the_results": {"notes": ["The crystal has next to no gap, but the slab has one of 0.24 eV, and its Fermi level is taken at the middle of that. So its levels are unreliable, and aren't given as values.", "In r²SCAN+U (U = 2.4 eV on Ni) the crystal is a metal. Here it's relaxed and cut without the U, which our slabs keep only for closed shells, or for magnets with a clear gap. The slab's d or f electrons may still have settled in other orbitals than the crystal's, which isn't checked directly."]}, "run_times": {"this_property": ["The learned potential PET-OMat, first guess at the structure, which DFT may not use (8 atoms): 9 s on 4 vCPUs (AMD EPYC).", "The learned potential PET-OMat, screening and relaxations of candidate slabs, 3 runs (at most 96 atoms): from 49 s (1 face) to 4.7 min (12 faces) on 16 vCPUs (AMD EPYC), summing to 6.7 min.", "r²SCAN relaxation in a fixed cell, 3 runs (spin-polarised, cell with vacuum): from 32 s (24 atoms, 55 k-points, 4 steps) to 95 s (32 atoms, 49 k-points, 5 steps) on 16 vCPUs (AMD EPYC), summing to 3.6 min.", "r²SCAN single point, 4 runs (spin-polarised): from 21 s (8 atoms, 2,023 k-points) to 3.5 min (40 atoms, 81 k-points, cell with vacuum) on 16 vCPUs (AMD EPYC), summing to 6.2 min.", "r²SCAN single point, 2 runs (8 atoms, spin-polarised): 21 s (2,000 k-points) and 91 s (2,106 k-points) on 4 vCPUs.", "r²SCAN single point with band energies (32 atoms, 100 k-points, bands at 24 k-points, spin-polarised, cell with vacuum): 1.8 min on 16 vCPUs (AMD EPYC).", "Together these used 5.0 vCPU-hours.", "These runs were for 3 cuts of its faces together."]}}